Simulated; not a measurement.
{"property": "capture of carriers at a defect's level", "host": "monoclinic HfO₂", "formula": "HfO2", "space_group": "P2_1/c", "defect": "N on a site of O next to Sr on a site of Hf", "symbol": "N_O–Sr_Hf", "level": "(+3/+2)", "lies_on": "site 2 of O's 2 kinds (3 Hf at a mean 2.08 Å in the crystal)", "series": ["Capture at the levels of N_O–Sr_Hf in monoclinic HfO₂", "Capture at the (+3/+2) level of N_O in monoclinic HfO₂, alone and with a neighbouring defect", "Capture at the (+3/+2) level of Sr_Hf in monoclinic HfO₂, alone and with a neighbouring defect"], "method": "Every value is calculated by DFT, and not measured, in our plane-wave PAW DFT code. Each is under its method's name: the screened hybrid HSE06; DD-r²SCAN, which is r²SCAN with a share of 1/ε∞ = 0.22 of unscreened exact exchange; the middle-range hybrid HISS; or plain r²SCAN, whose gap is too narrow. The cell has 144 sites, on r²SCAN's lattice, with one mean-value k-point and smooth cutoffs centred on 510 eV (HSE06 and HISS) and 540 eV (DD-r²SCAN and r²SCAN). Each charge's start came from a search of many sites, shapes and spins in r²SCAN and HSE06, on an earlier build. HSE06 relaxed those starts. To find two states that a downhill path joins, one charge's structure is then given the other charge and relaxed. Each method relaxed both states at those spins, and followed each along the line through the minima, with closed shells kept unpolarised. Lower electronic states were searched for at both minima's structures, and not at the other points. The points take a looser SCF tolerance than the default, which moved a test's energy by under 0.2 meV. Where the carrier leaves its orbital on the defect, the difference of the two curves is extended as a straight line. Levels have Kumagai and Oba's correction (Phys. Rev. B 89, 195205), and count from that method's own band edges. The ions beyond the cell are added, as a second vibration that a point charge displaces, to the relaxation energies, Huang–Rhys factors, light, barriers and cross-sections. Cross-sections follow Alkauskas, Yan and Van de Walle (Phys. Rev. B 90, 075202), on each method's anharmonic curves. All take HSE06's electron–phonon coupling with the bands within 26 meV of the edge, uncorrected for the cell's charge, and a point charge's Sommerfeld factor at HSE06's harmonic mean mass. That analysis is by our own code. There is no spin–orbit coupling, dispersion term, vibrational entropy or narrowing of the gap by vibrations.", "lab_check": {"result": "This kind missed most of the marks that were set before it was compared with measurements. Only its levels passed. The figures are HSE06's, mostly for Si, Ge and GaN, and no gate oxide or silicon nitride was checked.", "levels": "Passed in HSE06 and DD-r²SCAN, and missed in the other two. 55 of 57 were found, and missed by 0.13 eV on average (10% of the gap), and by up to 0.67. DD-r²SCAN's missed by 0.13, HISS's by 0.18 and r²SCAN's by 0.28. Differences within a host missed by 0.14 eV, which is 90% of their mean size, though those over 0.2 eV had the right sign in 93% of pairs. The only three in oxides (Ga₂O₃ and ZnO) were all about 0.4 eV too shallow (34 to 71% of their depth). HSE06's gaps of GaN and AlN are 8% too narrow, and the other hybrids' 5 to 16% too wide. Oxides' gaps may be further off.", "relaxation_energies": "Missed. 20 were too large by 0.17 eV on average (53% of the measured mean), as an offset and not a factor, and the other hybrids' were larger still. In GaN about 0.07 eV of that comes from how the measured ones are defined. Changes within a host were good to 28%, and those over 0.1 eV had the right sign in 96% of pairs. Ten phonon energies were 37% too low, largely as they leave out the ions beyond the cell.", "light": "Missed. All 16 energies were too low, by 0.45 eV on average (17%; DD-r²SCAN's missed by 12% and HISS's by 11%) and by up to 1.3 in ZnO, though changes over 0.2 eV within a host all had the right sign. Ten widths in GaN were within 11% on average, but their order was unreliable.", "cross_sections": "Missed badly. 30 of 44 got a value. The 16 that release under three times their relaxation energy were off by a median factor of 10, and by up to 10⁵. The other 14 were off by a median factor of about 6,000, and by up to 10¹⁰ or more, nearly all too low, as were all 7 at attractive centres.", "barriers": "Missed. The cross-sections' own had a value for only 11, which missed by 0.02 eV on average, or as much as their size. Of the 16 classical barriers on the curves, 8 were under 0.1 eV, and the rest were 0.12 to 2.3 eV. So a high barrier or a small cross-section here doesn't show that the real capture is slow."}, "known_error": "A random sample, of 69 levels of 25 defects, was repeated in HSE06 in a cell about twice as large, at one k-point. In gaps over 2 eV the levels moved by 0.3% of the gap on average, the relaxation energies by 1.5% of their mean and the barriers by 5% of theirs. In narrower gaps those were 1.3%, 7% and 27%, the last mostly in a few cases. Cross-sections typically moved under twofold, but at worst by over 10⁵ (in Ge). By the later, fuller set of those repeats, about one in nine distances between the minima, and one in seven Huang–Rhys factors, moved by 10% or more. Searching 26 crossings in all coordinates changed their barriers by about 20% of their mean, and lowered 5 by over 0.1 eV. In a small cell, VASP's HSE06 repeated 172 sums of the two relaxation energies to 0.3% of their mean in the wider gaps, and to 0.5% in the narrower. In one more it ended in another electronic state, and was 55% higher. A barrier that rests on an extended curve is rough. Searching 61 defects again, with three times the random moves, found a lower state at 7 of their 183 stable charges (4%).", "definitions": "Q is the mass-weighted distance along the straight line from the higher charge's minimum (x = 0) to the lower's (x = 1). A charge's relaxation energy is its energy at the other's structure above its own minimum. Its phonon energy is from the cell's curvature along Q about that minimum, and its Huang–Rhys factor counts the phonons in its relaxation. A barrier on the curves is the least classical energy at which the two states meet, with the carrier at its band's edge. Tunnelling or a crossing off the line can make a real activation energy far lower, and a repulsive centre's field adds to it. Marcus's is (released − λ)²/4λ, for the mean relaxation energy λ, where the two are within twofold. A capture is inverted if it releases more than the final charge's relaxation energy. Light's energies are vertical ones, between the level and that band's edge. They're given where they lie in the gap and both charges keep the carrier on the defect, and don't show that it glows. A width is at half height, for a Gaussian. It takes one vibration along the line for all those in the cell, and so is narrower than they would give wherever soft and stiff ones both take part. A cross-section is for direct capture by many phonons alone, into one final structure, and is the coefficient over √(3kT/m), with the density-of-states mass. It leaves out capture through excited or hydrogen-like states, other vibrations, Auger capture and light, so a real one can be far larger. The carrier is taken to be in its band, though many oxides trap holes by themselves. A host's atom between the sites, with an empty site beside it, has sometimes just swung aside by about 1 Å, with its bonds whole. A small v is a vacancy.", "notes_with_values_in_HSE06_unless_they_name_another_method": ["In this host HSE06 traps a hole with no defect, about 0.11 eV from its band's edge. So a defect binds one only by as much as its level is deeper than that.", "Some of these results are doubtful; see the notes after them."], "band_gap_eV": {"HSE06": 5.72, "DD-r²SCAN": 6.58, "HISS": 6.58, "r²SCAN": 4.59}, "level_above_valence_band_eV": {"HSE06": 1.11, "DD-r²SCAN": 1.38, "HISS": 1.47, "r²SCAN": 0.41}, "distance_between_the_minima_u½Å": {"HSE06": 3.51, "DD-r²SCAN": 3.4, "HISS": 3.41, "r²SCAN": 3.26}, "longest_move_of_an_atom_Å": {"HSE06": 0.24, "DD-r²SCAN": 0.23, "HISS": 0.23, "r²SCAN": 0.22}, "part_of_each_relaxation_energy_from_ions_beyond_the_cell_eV": 0.28, "states": [{"charge": 3, "net_spin_μB": 0, "structure_in_HSE06": "One N lies between the sites, with 2 O at 1.24 to 1.25 Å, 2 Hf at 2.33 to 2.87 Å and 1 Sr at 2.70 Å. A 3-fold site of O is empty, 3.04 Å from the N and 1.42 Å from the Sr. Those two atoms are 2.70 Å apart.", "relaxation_energy_eV": {"HSE06": 1.36, "DD-r²SCAN": 1.41, "HISS": 1.52, "r²SCAN": 1.06}, "phonon_energy_meV": {"HSE06": 29, "DD-r²SCAN": 30, "HISS": 31, "r²SCAN": 28}, "Huang_Rhys_factor": {"HSE06": 41.0, "DD-r²SCAN": 41.0, "HISS": 43.0, "r²SCAN": 31.0}}, {"charge": 2, "net_spin_μB": 1, "structure_in_HSE06": "One N lies between the sites, with 2 O at 1.33 to 1.35 Å, 2 Hf at 2.30 to 2.65 Å and 1 Sr at 2.69 Å. One Sr lies 0.63 Å from a 7-fold site of Hf, with 8 O at 2.19 to 3.13 Å and 1 N at 2.69 Å. A 3-fold site of O is empty, 3.09 Å from the N and 1.61 Å from the Sr. Those two atoms are 2.69 Å apart.", "relaxation_energy_eV": {"HSE06": 1.46, "DD-r²SCAN": 1.51, "HISS": 1.57, "r²SCAN": 1.3}, "phonon_energy_meV": {"HSE06": 28, "DD-r²SCAN": 29, "HISS": 30, "r²SCAN": 28}, "Huang_Rhys_factor": {"HSE06": 45.0, "DD-r²SCAN": 45.0, "HISS": 46.0, "r²SCAN": 40.0}}], "electron_capture": {"reaction": "N_O–Sr_Hf(+3) + e⁻ → N_O–Sr_Hf(+2)", "centre": "attractive", "energy_released_eV": {"HSE06": 4.61, "DD-r²SCAN": 5.2, "HISS": 5.1, "r²SCAN": 4.18}, "barrier_rests_on_an_extended_curve_in": "DD-r²SCAN and HISS", "barrier_on_the_curves_eV": {"DD-r²SCAN": "over 2.5"}, "Marcus's_barrier_eV": {"HSE06": 1.81, "DD-r²SCAN": 2.39, "HISS": 2.04, "r²SCAN": 1.9}, "emitted_light_eV": {"HSE06": 3.15, "DD-r²SCAN": 3.69, "HISS": 3.53, "r²SCAN": 2.87}, "its_width_at_0_K_eV": {"HSE06": 0.56, "DD-r²SCAN": 0.58, "HISS": 0.59, "r²SCAN": 0.54}, "doubts_on_the_cross_section": "In HSE06 the capture releases over three times its relaxation energy, where one vibration gives far too little, and other routes usually take over. An attractive centre often captures much faster through its hydrogen-like states.", "direct_multiphonon_cross_section_at_300_K_cm²": {"HSE06": "under 1e-24", "DD-r²SCAN": "under 1e-24", "HISS": "under 1e-24", "r²SCAN": "under 1e-24"}, "in_HSE06": {"coupling_eV_per_u½Å": 0.0079, "coupling_taken_at": "N_O–Sr_Hf(+2)", "Sommerfeld_factor_at_300_K": 31.0}}, "hole_capture": {"reaction": "N_O–Sr_Hf(+2) + h⁺ → N_O–Sr_Hf(+3)", "centre": "repulsive", "energy_released_eV": {"HSE06": 1.11, "DD-r²SCAN": 1.38, "HISS": 1.47, "r²SCAN": 0.41}, "barrier_on_the_curves_eV": {"HSE06": 0.01, "DD-r²SCAN": 0.0, "HISS": 0.0}, "Marcus's_barrier_eV": {"HSE06": 0.02, "DD-r²SCAN": 0.0, "HISS": 0.0, "r²SCAN": 0.13}, "absorbed_light_that_frees_the_carrier_eV": {"HSE06": 2.57, "DD-r²SCAN": 2.89, "HISS": 3.05, "r²SCAN": 1.71}, "doubts_on_the_cross_section": "The coupling along the line is very weak, as it is where symmetry forbids it, so other vibrations, or a band just past the edge, may carry the capture. A point charge overstates the repulsion of so heavy or weakly screened a carrier.", "direct_multiphonon_cross_section_at_300_K_cm²": {"HSE06": 2.3e-21, "DD-r²SCAN": 3.6e-21, "HISS": 3.3e-21, "r²SCAN": 3e-23}, "its_range_among_the_hybrids_in_decades": 0.2, "in_HSE06": {"coupling_eV_per_u½Å": 0.0036, "coupling_taken_at": "N_O–Sr_Hf(+3)", "Sommerfeld_factor_at_300_K": 6.9e-06, "coefficient_at_300_K_cm³_per_s": 1.5e-14, "cross_section_cm²": {"150 K": 6.6e-23, "450 K": 1.1e-20}, "its_activation_energy_near_300_K_eV": 0.11}}, "agreement_between_methods": {"the_level_lies": {"in the gap's lower half": "HSE06, DD-r²SCAN, HISS and r²SCAN"}, "the_lower_barrier_on_the_curves_is": {"the hole's": "HSE06, DD-r²SCAN, HISS and r²SCAN"}, "the_electron's_capture_is": {"inverted": "HSE06, DD-r²SCAN, HISS and r²SCAN"}, "the_hole's_capture_is": {"not inverted": "HSE06, DD-r²SCAN, HISS and r²SCAN"}, "range_of_λ_among_the_hybrids_as_percent_of_its_mean": 9}, "atoms_in_HSE06": {"orbital_that_takes_the_carrier": "By Löwdin's projections at x = 0.5 and one k-point, which can make like atoms differ, it has 49% on N1 (mostly p), 16% on O1 (mostly p) and 16% on O2 (mostly p), and 1% on the half of the atoms that is furthest from the defect.", "bonds_and_near_distances_that_change_most_Å_from_+3_to_+2": ["O10–Sr1 2.869 → 3.131", "Hf4–N1 2.871 → 2.646", "O7–Sr1 3.057 → 2.844", "O8–Sr1 3.140 → 3.325", "O11–Sr1 2.741 → 2.567", "O6–Sr1 2.591 → 2.725"], "columns": "atom | place at x = 0, in Å from the defect's middle | move to x = 1, in Å | moments at x = 0 and 1, in μB | Bader charges likewise", "nearest_atoms": ["N1 | -0.20 -1.76 0.57 | 0.17 -0.11 -0.01 | 0.00 0.54 | 0.56 0.21", "Sr1 | -0.54 0.70 -0.51 | -0.15 -0.18 -0.01 | 0.00 0.01 | 1.60 1.61", "O1 | 0.23 -1.57 -0.58 | 0.07 -0.02 -0.12 | 0.00 0.16 | -0.72 -0.85", "O2 | 0.04 -0.83 1.38 | 0.01 0.05 -0.01 | 0.00 0.14 | -0.74 -0.89", "O3 | -1.85 1.67 -1.94 | -0.02 0.02 -0.01 | 0.00 0.00 | -1.38 -1.38", "O4 | 2.79 1.54 0.72 | -0.02 -0.01 0.01 | 0.00 0.00 | -1.42 -1.42", "Hf1 | -1.57 -2.33 2.37 | 0.07 0.06 -0.07 | 0.00 0.02 | 2.76 2.77", "O5 | -2.17 1.65 0.87 | -0.02 0.02 0.01 | 0.00 0.00 | -1.40 -1.40", "Hf2 | 2.08 2.80 -0.88 | -0.02 -0.02 0.01 | 0.00 0.00 | 2.72 2.72", "O6 | 1.02 1.67 -2.33 | -0.01 -0.01 0.01 | 0.00 0.00 | -1.40 -1.40", "Hf3 | 1.75 0.43 2.04 | -0.05 -0.04 -0.01 | 0.00 0.01 | 2.69 2.71", "O7 | -2.55 -1.21 0.79 | -0.03 0.03 -0.02 | 0.00 0.02 | -1.36 -1.39", "O8 | 0.29 1.74 2.33 | 0.00 0.03 0.06 | 0.00 0.00 | -1.37 -1.38", "O9 | 0.27 -3.29 2.60 | 0.00 -0.04 0.03 | 0.00 0.01 | -1.35 -1.35", "O10 | 0.15 3.45 -0.91 | 0.01 0.04 -0.02 | 0.00 0.00 | -1.38 -1.38", "O11 | -2.00 -1.08 -2.01 | -0.05 0.00 -0.02 | 0.00 0.00 | -1.39 -1.40", "Hf4 | 2.15 -2.74 -0.76 | -0.04 0.01 0.02 | 0.00 0.03 | 2.74 2.75"]}, "curves_in_HSE06": {"columns": "x | Q in u½Å | the cell's energy in eV above its own minimum, of N_O–Sr_Hf(+3) | of N_O–Sr_Hf(+2). Brackets mark a point that the curve leaves out, as one charge's electrons are changing their state there or before it, and a dash one that wasn't obtained.", "points": ["-1.42 | -4.98 | 2.604 | (6.497)", "-1.05 | -3.68 | 1.404 | 4.800", "-0.69 | -2.43 | 0.606 | 3.331", "-0.35 | -1.21 | 0.148 | 2.121", "0.00 | 0.00 | 0.000 | 1.176", "0.25 | 0.88 | 0.074 | 0.662", "0.50 | 1.75 | 0.288 | 0.294", "0.75 | 2.63 | 0.628 | 0.073", "1.00 | 3.51 | 1.076 | 0.000", "1.35 | 4.72 | 1.819 | 0.138", "1.72 | 6.03 | (2.677) | 0.596", "2.11 | 7.40 | (3.532) | 1.392", "2.53 | 8.86 | – | 2.580"]}, "host_crystal": {"primitive_cell_Å": ["5.1136 0.0000 -0.0068", "0.0000 5.1816 0.0000", "-0.8647 0.0000 5.2237"], "supercell_matrix": [[-1, 2, -1], [1, 2, 1], [2, -1, -1]], "nearest_image_Å": 12.4, "means_over_directions_in_r²SCAN": {"optical_permittivity": 4.55, "static_permittivity": 17.6, "mean_longitudinal_optical_phonon_meV": 83}, "masses_of_one_band_and_valley_in_HSE06": {"electron": {"density_of_states": 1.6, "harmonic_mean": 1.3}, "hole": {"density_of_states": 3.1, "harmonic_mean": 2.7}}}, "notes_on_the_results": {"notes_with_values_in_HSE06_unless_they_name_another_method": ["In N_O–Sr_Hf(+3), N has left its site.", "At the other charge's structure N_O–Sr_Hf(+3) has a lower electronic state than the one whose values are given: by 0.05 eV in r²SCAN (net spin 0 μB).", "This N_O–Sr_Hf(+2) lies 0.05 eV above the lowest that was found at that charge. The level between the two charges' lowest states is at 1.06 eV from the valence band's edge.", "In N_O–Sr_Hf(+2), N has left its site."]}, "run_times": ["HSE06 relaxation and search for lower electronic states in our DFT code, 3 runs (144 atoms): 30 to 38 s each on one H100.", "HSE06 in our DFT code: both charges' relaxations, the points of both curves, and the searches for lower electronic states (144 atoms): 241 s on one H100.", "HSE06 relaxation of the perfect supercell, and band edges in the primitive cell, in our DFT code (144 atoms): 19 s on one H200.", "HSE06 electron–phonon couplings with the band edges in our DFT code (144 atoms): 175 s on one H100.", "DD-r²SCAN in our DFT code: both charges' relaxations, the points of both curves, and the searches for lower electronic states (144 atoms): 293 s on one H100.", "DD-r²SCAN relaxation of the perfect supercell, and band edges in the primitive cell, in our DFT code (144 atoms): 17 s on one H200.", "HISS in our DFT code: both charges' relaxations, the points of both curves, and the searches for lower electronic states (144 atoms): 310 s on one H100.", "HISS relaxation of the perfect supercell, and band edges in the primitive cell, in our DFT code (144 atoms): 49 s on one H200.", "r²SCAN in our DFT code: both charges' relaxations, the points of both curves, and the searches for lower electronic states (144 atoms): 1,469 s on 32 vCPUs (Intel Xeon 6975P-C).", "r²SCAN relaxation of the perfect supercell, and band edges in the primitive cell, in our DFT code (144 atoms): 20 s on 32 vCPUs (AMD EPYC)."]}